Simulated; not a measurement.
{"formula": "Nb5N6", "space_group": "P6_3/mcm", "property": "band gap", "method": {"name": "HSE06, without phonons or spin–orbit coupling", "program": "dft", "known_error": "In our tests HSE06 closed several narrow gaps, of up to 0.3 eV, and an optical one of 0.75 eV. A zero can also be false where the real crystal has a lower symmetry."}, "notes": ["The calculation keeps the crystal's symmetry, so it could miss a gap that needs orbitals or charges to order, or atoms to pair."], "structure": {"cell": {"a": 5.21, "c": 10.405}, "sites": [["Nb", "4d", "1/3", "2/3", 0], ["Nb", "6g", 0.3244, 0, 0.25], ["N", "12k", 0.3414, 0, 0.6221]], "relaxed_in": "r²SCAN", "starting_structure": "a measured one from the Crystallography Open Database"}, "values": {"band_gap_eV": 0.0}, "ground_state": {"method": "r²SCAN", "program": "dft", "energy_above_hull_meV_per_atom": 0, "band_gap_eV": 0.0, "magnetic_order": "none"}, "run_times": {"this_property": ["HSE06 single point with band energies (22 atoms, 75 k-points, bands at 8 k-points): 2.1 min on 16 vCPUs (AMD EPYC).", "HSE06 single point (22 atoms, 75 k-points): 45 s on 16 vCPUs (Intel Xeon).", "Together these used 46 vCPU-minutes."]}}